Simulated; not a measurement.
{"formula": "Pd3Pt4In", "space_group": "C2/m", "property": "orbital make-up of the electronic states", "method": {"name": "r²SCAN, with Löwdin's projections of the states", "program": "our DFT code", "known_error": "In our tests on 61 crystals, our DFT code and VASP agreed within 0.05 eV on a centre and 1 point on a share nine times in ten, but another choice of orbitals often changes a share by 10 to 60% of itself, and typically moves a centre by 0.1 eV, or by 0.3 for an early metal's d and 0.7 for a metal's p."}, "notes": ["Our DFT code projects the states on free atoms' orbitals, made orthogonal by Löwdin's method, and our own script averages over energy, so counts and shares are approximate.", "A shell's centre is the mean energy of the middle 80% of its filled states, over all its element's atoms, and its marks are the means around their 10% and 90% points. Its count includes its share of the bonds, so a formally empty shell has one too.", "Energies are from the Fermi level, and states are counted down to −12 eV, or −17 for In 5s and In 5p. A shell may have gaps between its marks, so its centre is a mean and needn't be a level. Weight in a distant band can pull a mark far out, and the centre too.", "Densities of states are of both spins, and are converged to about 5%, except beside narrow peaks and in dips. Those at the Fermi level are averaged over about 0.1 eV, so beside a steep edge they take in its tail.", "The rest of the states lies in shells that aren't named, such as most elements' outer s, or in no orbital, as between the atoms. Most metals' empty p shells aren't projected on, so their neighbours' counts and shares take in part of that weight.", "These states are calculated without spin–orbit coupling, which would split In 5p and Pt 5d."], "caution": "The crystal's structure or ground state is in some doubt; see the notes after the results.", "structure": {"cell": {"a": 8.967, "b": 3.937, "c": 7.858, "beta": 115.9}, "sites": [["Pd", "2a", 0, 0, 0], ["Pd", "4i", 0.499, 0, 0.7503], ["Pt", "4i", 0.248, 0, 0.3698], ["Pt", "4i", 0.2519, 0, 0.8785], ["In", "2c", 0, 0, 0.5]], "relaxed_in": "r²SCAN", "starting_structure": "a calculated one from the Alexandria database"}, "values": {"filled_shells": {"Pd 4d": {"electrons_per_atom": 9.3, "centre_eV": -2.7, "lower_mark_eV": -5.0, "upper_mark_eV": -0.6}, "Pt 5d": {"electrons_per_atom": 9.0, "centre_eV": -2.97, "lower_mark_eV": -5.3, "upper_mark_eV": -0.6}, "In 5s": {"electrons_per_atom": 1.1, "centre_eV": -6.92, "lower_mark_eV": -8.8, "upper_mark_eV": -2.5}, "In 5p": {"electrons_per_atom": 2.1, "centre_eV": -4.3, "lower_mark_eV": -6.8, "upper_mark_eV": -1.3}}, "states_at_the_fermi_level_per_eV_per_atom": 1.09, "mean_states_per_eV_per_atom_in_ranges_from_the_fermi_level": {"−1.5 to 0 eV": 1.4, "−0.3 to 0 eV": 1.39, "0 to 0.3 eV": 0.73, "0 to 1.5 eV": 0.42}, "shares_at_the_fermi_level_percent": {"Pt 5d": 54, "Pd 4d": 37, "In 5p": 2, "In 5s": 1, "the rest": 6}, "states_at_the_fermi_level_per_eV_per_atom_of_its_element": {"Pd 4d": 1.08, "Pt 5d": 1.18, "In 5s": 0.048, "In 5p": 0.18}}, "ground_state": {"method": "r²SCAN", "program": "our DFT code", "energy_above_hull_meV_per_atom": 26, "magnetic_order": "none"}, "notes_on_the_results": {"notes": ["Within 1.5 eV of the Fermi level the density of states, per eV and atom and averaged over about 0.1 eV, is highest (1.61) at −0.45 eV. Within 1.5 eV of the Fermi level it is lowest (0.24) at the upper end of that range.", "The remaining notes are on the crystal's structure and ground state.", "Another structure of this formula, one from Alexandria in space group I4/mmm, lies 8 meV per atom below the crystal."]}, "run_times": {"this_property": ["Our DFT code, r²SCAN single point with density of states (8 atoms, 10×10×10 k-mesh, 19×19×19 k-mesh for the density of states): 2.4 min on 16 vCPUs (Intel Xeon)."]}}